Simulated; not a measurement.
{"formula": "Ni2BiAs", "space_group": "Pbcm", "property": "band gap", "method": {"name": "HSE06, without phonons or spin–orbit coupling", "program": "dft", "known_error": "In our tests HSE06 closed several narrow gaps, of up to 0.3 eV, and an optical one of 0.75 eV. A zero can also be false where the real crystal has a lower symmetry."}, "values": {"band_gap_eV": 0.0, "band_gap_with_spin_orbit_eV": null}, "structure": {"cell": {"a": 7.6, "b": 6.726, "c": 5.215}, "sites": [["Ni", "4c", 0.0847, 0.25, 0], ["Ni", "4c", 0.6753, 0.25, 0], ["Bi", "4d", 0.3746, 0.0913, 0.25], ["As", "4d", 0.12, 0.5644, 0.25]], "relaxed_in": "r²SCAN", "starting_structure": "a calculated one from the Alexandria database"}, "ground_state": {"method": "r²SCAN", "program": "dft", "energy_above_hull_meV_per_atom": 68, "band_gap_eV": 0.0, "band_gap_with_spin_orbit_eV": 0.0, "magnetic_order": "none"}, "notes_on_the_results": {"notes": ["HSE06 with spin–orbit coupling wasn't run, since so plain a metal would have no gap with it either."]}, "run_times": {"this_property": ["HSE06 single point with band energies (16 atoms, 60 k-points, bands at 16 k-points): 1.7 min on 16 vCPUs (Intel Xeon)."]}}